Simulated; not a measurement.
{"formula": "Mg2TaVO6", "space_group": "R3", "property": "Bader charges", "method": {"name": "r²SCAN+U (U = 1 eV on V), with Bader's analysis of the density", "program": "our DFT code", "known_error": "In our tests on over 100 crystals, our DFT code's and VASP's mean charges of an element differed by 0.01 e in the median, and by about 0.3 e at most, in perchlorates, where our DFT code's match a calculation with all the electrons."}, "notes": ["A Bader charge is not an oxidation state: in a salt it's usually smaller, and in an alloy it also counts how the atoms share the space.", "Our own script averages the atoms' charges, and gives any maximum of the density on a bond between two like atoms of a non-metal or metalloid to those atoms.", "The values leave out spin–orbit coupling.", "The remaining notes are on the crystal's structure and ground state.", "In our tests on oxides, the gap in r²SCAN with a U missed measured ones by 0.5 eV on average, and was about as often too wide as too narrow.", "r²SCAN+U can choose the wrong magnetic order, or give one to a crystal that really has none."], "structure": {"cell": {"a": 5.14, "c": 13.871}, "sites": [["Mg", "3a", 0, 0, 0], ["Mg", "3a", 0, 0, 0.4962], ["Ta", "3a", 0, 0, 0.207], ["V", "3a", 0, 0, 0.7078], ["O", "9b", 0.0398, 0.3482, 0.2744], ["O", "9b", 0.0426, 0.6855, 0.776]], "relaxed_in": "r²SCAN+U (U = 1 eV on V)", "starting_structure": "a calculated one from the Alexandria database"}, "values": {"mean_charges_e": {"Mg": 1.76, "Ta": 3.0, "V": 1.98, "O": -1.42}, "mean_basin_volumes_Å3": {"Mg": 4.7, "Ta": 9.0, "V": 8.0, "O": 13.2}}, "ground_state": {"method": "r²SCAN+U", "program": "our DFT code", "energy_above_hull_meV_per_atom": 32, "magnetic_order": "antiferromagnetic"}, "run_times": {"this_property": ["Our DFT code, r²SCAN+U single point with Bader charges (20 atoms, 256 k-points, spin-polarised): 53 s on 16 vCPUs (AMD EPYC)."]}}